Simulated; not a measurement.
{"material": "Al(111) on HfO₂(001) (tetragonal zirconia structure)", "family": "metal films on ceramics with which they would react", "design": {"metal": "Al(111)", "substrate": "t-HfO2(001)"}, "interface": "Al(111) on HfO₂(001) (tetragonal zirconia structure)", "metal_structure": "fcc", "model": "A clean film on a clean face, at 0 K. It is strained to a common cell with at least six of its atoms to a layer, and never to a smaller one or a multiple of that, even where the two lattices match, so it usually meets the face at many different sites. The work of adhesion is the work to part them, or twice the metal's surface energy if that is less. The contact angle follows from it by the Young–Dupré equation.", "method": "r²SCAN+rVV10 with PAW at 450 eV, in the DFT code. The learned potential PET-MAD searched for the face's reconstruction and the film's placing, and DFT relaxed the lowest that it found, with the ceramic's lower half held and the film's outer layers rigid. There is no dipole correction. Each material's crystal and surface energy, and an insulator's band edges, were calculated once beforehand, and aren't among this design's timed runs.", "check_against_measurements": {"summary": "This method failed its check. On 45 pairs that would react, changes in the work of adhesion were 1.3 J/m² from those of liquid drops, mostly read at second hand, where 0.45 was allowed and predicting none gives 0.94. Under half of the large changes had the right sign. The drops' works were divided by 0.78, for temperature. A real drop lies on the products of its reaction, while this film lies on the unreacted crystal. The angle was not scored, and the height and any barrier are unchecked.", "properties": {}}, "work_of_adhesion_J_per_m2": 1.29, "work_to_part_J_per_m2": 1.29, "work_to_part_before_sides_relax_J_per_m2": 1.92, "work_to_part_by_PET_MAD_J_per_m2": 0.98, "contact_angle_degrees": 76, "metal_surface_energy_J_per_m2": 1.03, "ceramic_surface_energy_mean_of_both_faces_J_per_m2": 1.74, "first_layer_above_highest_ceramic_atom_angstrom": 1.88, "first_layer_to_nearest_ceramic_atom": {"Al–O": {"least_angstrom": 1.85, "mean_angstrom": 2.44}, "Al–Hf": {"least_angstrom": 2.99, "mean_angstrom": 3.18}}, "in_the_top_angstrom_of_a_cell_of_the_bare_face": "1 O and 1 Hf", "area_angstrom2": 63.7, "film_principal_strains": [0.0329, -0.0061], "angle_as_laid_between_film_shortest_in_plane_bond_and_face_shortest_repeat_degrees": 15.9, "k_mesh": [5, 2, 1], "electron_barrier_with_HSE06_edges_eV": 1.4, "ceramic_HSE06_gap_on_its_mesh_eV": 6.36, "barrier_range_over_the_middle_atoms_eV": 0.46, "barrier_definition": "The bulk's HSE06 conduction edge, lined up on the electrostatic potential at the slab's middle atoms, less the slab's r²SCAN+rVV10 Fermi level. The range is the span of those atoms' line-ups. That span is between single sites of a thin, relaxed slab, and isn't the mean's error. In 173 test designs the innermost atoms alone moved the mean by at most about 0.25 eV.", "bulk_HSE06_and_r2SCAN_edges_seconds_on_16_CPUs": 11, "structure_relaxed_by_PET_MAD": {"cell_angstrom": [[3.569, 3.569, 0.0], [-7.137, 10.706, 0.0], [0.0, 0.0, 29.78]], "elements": ["O", "O", "O", "O", "O", "Hf", "Hf", "Hf", "Hf", "Hf", "O", "O", "O", "O", "O", "O", "O", "O", "O", "O", "Hf", "Hf", "Hf", "Hf", "Hf", "O", "O", "O", "O", "O", "O", "O", "O", "O", "O", "Hf", "Hf", "Hf", "Hf", "Hf", "O", "O", "O", "O", "O", "O", "O", "O", "O", "O", "Hf", "Hf", "Hf", "Hf", "Hf", "O", "O", "O", "O", "O", "Al", "Al", "Al", "Al", "Al", "Al", "Al", "Al", "Al", "Al", "Al", "Al", "Al", "Al", "Al", "Al", "Al", "Al", "Al", "Al", "Al", "Al", "Al", "Al", "Al", "Al", "Al", "Al", "Al", "Al", "Al", "Al", "Al", "Al", "Al", "Al"], "positions_angstrom": [[-1.844, 7.14, 5.5], [-1.844, 10.708, 5.5], [-5.413, 10.708, 5.5], [1.724, 3.571, 5.5], [-1.844, 3.571, 5.5], [-3.631, 7.139, 6.44], [-3.631, 10.708, 6.44], [3.506, 3.571, 6.44], [-0.062, 3.571, 6.44], [-0.062, 7.139, 6.44], [-3.628, 8.924, 7.374], [-3.628, 12.492, 7.374], [-0.059, 1.786, 7.374], [-0.059, 5.355, 7.374], [-0.059, 8.924, 7.374], [-1.828, 7.139, 8.092], [-1.828, 10.708, 8.092], [-5.396, 10.708, 8.092], [1.741, 3.57, 8.092], [-1.828, 3.57, 8.092], [-1.78, 8.923, 9.068], [-5.349, 8.923, 9.068], [-5.349, 12.492, 9.068], [1.788, 5.355, 9.068], [-1.78, 5.355, 9.068], [-3.569, 8.922, 10.091], [-3.569, 12.49, 10.091], [-0.0, 1.784, 10.091], [-0.0, 5.353, 10.091], [-3.569, 5.353, 10.091], [-1.817, 7.061, 10.784], [-1.775, 10.707, 10.643], [-5.369, 10.736, 10.786], [1.784, 3.525, 10.738], [-1.791, 3.602, 10.766], [-3.621, 6.991, 11.693], [-3.515, 10.737, 11.607], [-7.148, 10.738, 11.709], [0.014, 3.51, 11.665], [-0.001, 7.048, 11.679], [-3.763, 8.909, 12.668], [-3.539, 12.513, 12.671], [-0.491, 1.797, 12.643], [0.045, 5.274, 12.674], [-0.488, 8.78, 12.634], [-2.18, 6.898, 13.536], [-1.974, 10.672, 13.254], [-5.629, 10.87, 13.558], [1.603, 3.351, 13.562], [-2.191, 3.7, 13.651], [-2.057, 8.835, 14.111], [-5.475, 8.937, 14.112], [1.702, 1.762, 14.764], [1.582, 5.307, 14.19], [-2.114, 5.319, 14.798], [-3.767, 8.923, 15.292], [-3.442, 12.071, 15.351], [-0.29, 1.927, 15.321], [-0.125, 5.161, 15.333], [-0.549, 9.272, 15.367], [-0.91, 9.662, 17.194], [1.779, 10.537, 17.499], [1.065, 7.627, 17.548], [-3.069, 11.716, 17.195], [-0.208, 12.468, 17.171], [-5.033, 13.759, 17.509], [-2.173, 14.417, 17.507], [-3.432, 19.27, 17.199], [-4.104, 16.385, 17.182], [0.17, 10.885, 19.674], [-0.588, 8.142, 19.7], [2.213, 8.905, 19.704], [-1.777, 12.823, 19.683], [-2.582, 10.075, 19.65], [-3.758, 14.867, 19.712], [-0.962, 15.637, 19.68], [-5.734, 16.794, 19.725], [-3.0, 17.621, 19.7], [1.379, 12.059, 21.977], [0.586, 9.284, 21.977], [-0.207, 6.508, 21.977], [-0.603, 14.042, 21.977], [-1.396, 11.266, 21.977], [-2.586, 16.024, 21.977], [-3.379, 13.249, 21.977], [-4.568, 18.007, 21.977], [-5.362, 15.231, 21.977], [-1.0, 9.68, 24.28], [1.776, 10.473, 24.28], [0.983, 7.698, 24.28], [-2.982, 11.663, 24.28], [-0.207, 12.456, 24.28], [-4.965, 13.645, 24.28], [-2.19, 14.438, 24.28], [-3.379, 19.196, 24.28], [-4.172, 16.421, 24.28]]}, "structure_relaxed_by_DFT": {"cell_angstrom": [[3.569, 3.569, 0.0], [-7.137, 10.706, 0.0], [0.0, 0.0, 29.78]], "elements": ["O", "O", "O", "O", "O", "Hf", "Hf", "Hf", "Hf", "Hf", "O", "O", "O", "O", "O", "O", "O", "O", "O", "O", "Hf", "Hf", "Hf", "Hf", "Hf", "O", "O", "O", "O", "O", "O", "O", "O", "O", "O", "Hf", "Hf", "Hf", "Hf", "Hf", "O", "O", "O", "O", "O", "O", "O", "O", "O", "O", "Hf", "Hf", "Hf", "Hf", "Hf", "O", "O", "O", "O", "O", "Al", "Al", "Al", "Al", "Al", "Al", "Al", "Al", "Al", "Al", "Al", "Al", "Al", "Al", "Al", "Al", "Al", "Al", "Al", "Al", "Al", "Al", "Al", "Al", "Al", "Al", "Al", "Al", "Al", "Al", "Al", "Al", "Al", "Al", "Al", "Al"], "positions_angstrom": [[-1.844, 7.14, 5.5], [-1.844, 10.708, 5.5], [-5.413, 10.708, 5.5], [1.724, 3.571, 5.5], [-1.844, 3.571, 5.5], [-3.631, 7.139, 6.44], [-3.631, 10.708, 6.44], [3.506, 3.571, 6.44], [-0.062, 3.571, 6.44], [-0.062, 7.139, 6.44], [-3.628, 8.924, 7.374], [-3.628, 12.492, 7.374], [-0.059, 1.786, 7.374], [-0.059, 5.355, 7.374], [-0.059, 8.924, 7.374], [-1.828, 7.139, 8.092], [-1.828, 10.708, 8.092], [-5.396, 10.708, 8.092], [1.741, 3.57, 8.092], [-1.828, 3.57, 8.092], [-1.78, 8.923, 9.068], [-5.349, 8.923, 9.068], [-5.349, 12.492, 9.068], [1.788, 5.355, 9.068], [-1.78, 5.355, 9.068], [-3.569, 8.922, 10.091], [-3.569, 12.49, 10.091], [0.0, 1.784, 10.091], [0.0, 5.353, 10.091], [-3.569, 5.353, 10.091], [-1.804, 7.093, 10.73], [-1.787, 10.71, 10.626], [-5.377, 10.728, 10.736], [1.782, 3.528, 10.683], [-1.798, 3.592, 10.736], [-3.605, 7.031, 11.695], [-3.529, 10.741, 11.633], [-7.163, 10.735, 11.732], [0.025, 3.518, 11.677], [0.003, 7.053, 11.725], [-3.733, 8.921, 12.635], [-3.586, 12.497, 12.675], [-0.463, 1.802, 12.609], [-0.003, 5.262, 12.657], [-0.393, 8.831, 12.638], [-2.072, 6.958, 13.401], [-1.944, 10.691, 13.218], [-5.619, 10.83, 13.434], [1.648, 3.391, 13.42], [-2.208, 3.644, 13.546], [-2.026, 8.851, 14.114], [-5.462, 8.944, 14.13], [1.747, 1.76, 14.622], [1.592, 5.289, 14.22], [-2.114, 5.325, 14.634], [-3.739, 8.929, 15.22], [-3.443, 11.982, 15.283], [-0.208, 2.02, 15.196], [-0.173, 5.11, 15.24], [-0.488, 9.389, 15.28], [-0.898, 9.706, 17.084], [1.831, 10.567, 17.295], [1.073, 7.645, 17.338], [-3.034, 11.703, 17.097], [-0.196, 12.483, 17.079], [-4.98, 13.803, 17.264], [-2.174, 14.431, 17.286], [-3.39, 19.276, 17.051], [-4.103, 16.438, 17.013], [0.162, 10.9, 19.447], [-0.591, 8.172, 19.479], [2.224, 8.928, 19.499], [-1.798, 12.834, 19.476], [-2.602, 10.086, 19.442], [-3.763, 14.911, 19.468], [-0.98, 15.664, 19.463], [-5.742, 16.787, 19.494], [-3.02, 17.633, 19.434], [1.368, 12.07, 21.741], [0.574, 9.294, 21.741], [-0.218, 6.518, 21.741], [-0.615, 14.052, 21.741], [-1.408, 11.277, 21.741], [-2.598, 16.035, 21.741], [-3.391, 13.259, 21.741], [-4.58, 18.017, 21.741], [-5.373, 15.242, 21.741], [-1.012, 9.69, 24.044], [1.764, 10.484, 24.044], [0.971, 7.708, 24.044], [-2.994, 11.673, 24.044], [-0.218, 12.466, 24.044], [-4.977, 13.656, 24.044], [-2.201, 14.449, 24.044], [-3.391, 19.207, 24.044], [-4.184, 16.431, 24.044]]}, "notes_on_the_results": {"warnings": ["By PET-MAD's energies of known phases, these two would react, by 0.17 eV an atom. This is their contact before any new phase has grown."]}, "run_times": ["search of a film's placings with PET-MAD (96 atoms): 118 s on 16 vCPUs (AMD EPYC).", "r²SCAN+rVV10 relaxation of a slab, 5 runs (36 to 96 atoms): 26 to 309 s each on 16 vCPUs (AMD EPYC).", "r²SCAN+rVV10 levels of a slab (96 atoms): 36 s on 16 vCPUs (AMD EPYC)."]}